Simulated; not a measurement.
{"formula": "Ba4Mg3Ag", "space_group": "P4/mmm", "property": "optical response and colour of a metal", "method": {"name": "r²SCAN", "program": "dft", "known_error": "In our tests on 21 metals, its reflectance near 633 nm missed the measured one by 4 percentage points in the median, but by 19 to 28 in copper, TiN and AuAl₂, and in an earlier test by 38 in VN."}, "notes": ["The spectrum is that of independent particles, without local fields or spin–orbit coupling. The free electrons' damping isn't calculated, but taken as 0.1 eV. The transitions between bands are smeared by 0.1 eV, and their lifetimes, which would smooth peaks and dips, are left out.", "A reflectance is a flat surface's at normal incidence, and the colour is that of its mirror reflection in daylight. They and ε are means over polarisations. The film is free-standing and has that mean ε, and the sunlight is AM1.5G. The sphere is far smaller than the wavelength, and a value for a range is a mean over photon energy. The dip is the lowest clear local minimum from 390 to 750 nm, and its place is only rough.", "The lowest plasmon is taken as the first energy at which ε₁ rises through zero with an ε₂ under 2, or under 5 if that zero is sharp. The strongest peak of energy loss can lie far higher. Over 8 eV ε₁ often grazes zero, so the plasmon can be many eV wide, and another zero could have counted. Its energy hasn't been tested against measurement."], "values": {"unscreened_plasma_energy_of_free_electrons_eV": 3.74, "least_unscreened_plasma_energy_over_polarisations_eV": 3.64, "polarisation_of_plasmon_and_onset": "none, as they are those of the mean ε", "lowest_plasmon_eV": 8.5, "interband_onset_eV": null, "reflectance_percent": {"450 nm": 51, "550 nm": 48, "633 nm": 41, "650 nm": 40}, "permittivity_at_633_nm": {"ε1": 1.5, "ε2": 11}, "dip_in_reflectance": {"wavelength_nm": 720, "reflectance_percent": 38}, "interband_ε2": {"0.5 eV": 38, "0.75 eV": 29, "1 eV": 16, "1.25 eV": 9.4, "1.5 eV": 6.8, "2 eV": 11, "3 eV": 7.6, "5 eV": 2.8}, "colour_CIELAB": {"L*": 75, "a*": -6, "b*": -4, "C*": 7}, "sunlight_absorbed_by_an_opaque_piece_percent": 44, "daylight_through_a_10_nm_film_percent": 34, "width_of_hyperbolic_range_eV": 0.0, "absorption_of_a_small_sphere_in_water_um2_per_um3": {"400 to 700 nm": 27, "700 to 1350 nm": 13}, "mean_interband_ε2_from_800_to_2500_nm": 18}, "structure": {"cell": {"a": 4.271, "c": 17.485}, "sites": [["Ba", "2g", 0, 0, 0.1286], ["Ba", "2g", 0, 0, 0.3879], ["Mg", "1c", 0.5, 0.5, 0], ["Mg", "2h", 0.5, 0.5, 0.2565], ["Ag", "1d", 0.5, 0.5, 0.5]], "relaxed_in": "r²SCAN", "starting_structure": "a calculated one from the Alexandria database"}, "ground_state": {"method": "r²SCAN", "program": "dft", "energy_above_hull_meV_per_atom": 35, "magnetic_order": "none"}, "notes_on_the_results": {"notes": ["The free electrons' plasma energy is 3.74 eV (3.8 across c and 3.6 along c). The mean ε₁ first rises through zero at 1.69 eV, but with an ε₂ of 8.0 that is too damped to count as a plasmon. The lowest zero that is sharp, or has little loss, is the plasmon at 8.50 eV.", "Up to 8 eV, the mean ε₂ of the transitions between bands has a local peak of 13 at 2.2 eV. It is already over 1 at 0.3 eV, the lowest energy that is looked at, so no onset is given. A clear window, in which it stays under 1 just above the plasmon, is looked for only where the plasmon lies under 5 eV.", "Between 0.5 and 5 eV, a small sphere of it in water absorbs with its most prominent peak at 3.87 eV, where its cross-section for each volume is 135 μm² per μm³ and ε is −2.9 + 2.9i. The sphere's plasmon needs ε₁ near −3.5 and a small ε₂.", "From 2.12 eV to 2.17 eV, ε₁ is negative for one polarisation and positive for another. But to count as hyperbolic it has to be larger in size than ε₂ in both, and no such range is 0.05 eV wide. Within that stretch it comes nearest at 2.14 eV, where ε is 0.24 + 13i across c and −0.31 + 13i along c."]}, "run_times": {"this_property": ["r²SCAN single point with independent-particle optics (8 atoms, 196 k-points, 98-point k-mesh for the optics, 151 bands, k·p interpolation between the k-points): 72 s on 4 vCPUs (AMD EPYC)."]}}